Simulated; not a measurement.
{"formula": "CdAl2Te4", "space_group": "I-4", "property": "point defect", "of": {"defect": "In on Cd's site"}, "method": {"name": "r²SCAN+rVV10 supercell at one k-point, searched from several starting structures in PBEsol, corrected for its size, and set against HSE06's band edges", "program": "VASP 6.6.1, with our DFT code for the band edges and the permittivity, and pydefect 0.10.1 for the correction"}, "notes": ["Charges from +1 to −1 were calculated, in a supercell of 56 atoms whose images lie 12.4 Å apart. There, at one mean-value k-point, away from Γ, VASP relaxed twelve defect structures with PBEsol, and then, with r²SCAN+rVV10, the best at each charge that the defect held. A relaxation stops, often at its first step in the second functional, once it is predicted to gain under 4 meV more in the first or 8 meV in the second, and that gain is counted. One that runs out of steps may have up to 50 meV left. The size correction (after Kumagai and Oba) uses a static permittivity of 9.5 to 9.6 by axis.", "The remaining notes are on the crystal's structure and ground state.", "The gap in r²SCAN+rVV10 is typically 20 to 30% too narrow, by our tests.", "With spin–orbit coupling a gap in r²SCAN+rVV10 is usually too narrow, so it needn't be nearer the real one than the gap without."], "caution": "Some of these results are doubtful; see the notes after them.", "structure": {"cell": {"a": 6.193, "c": 11.782}, "sites": [["Cd", "2a", 0, 0, 0], ["Al", "2b", 0, 0, 0.5], ["Al", "2c", 0, 0.5, 0.25], ["Te", "8g", 0.2261, 0.2455, 0.6378]], "relaxed_in": "r²SCAN+rVV10", "starting_structure": "a calculated one from the Materials Project"}, "values": {"host_band_gap_eV": 2.57, "stable_charges": [1, 0, -1], "transition_levels": [{"charges": "+1/0", "above_valence_band_eV": 1.85, "below_conduction_band_eV": 0.72}, {"charges": "0/-1", "above_valence_band_eV": 1.94, "below_conduction_band_eV": 0.63}], "formation_energy_with_fermi_level_at_valence_band_top_eV": {"+1": -1.11, "0": 0.74, "-1": 2.69}, "formation_energy_with_fermi_level_in_mid_gap_eV": 0.18, "growth_for_these_energies": {"favours_the_defect": "most", "chemical_potentials_from_elements_at_0_K_eV": {"In": -0.13, "Cd": -0.51}, "in_equilibrium_with": ["solid Al₂Te₃ from the Materials Project", "solid InTe (structure by analogy)"]}, "unpaired_electrons": {"+1": 0, "0": 1, "-1": 0}, "capture_of_a_carrier": {"charge_before": 0, "captures": "hole", "zero_phonon_line_eV": 1.85, "relaxation_energy_eV": 0.36, "mean_phonon_energy_meV": 20, "huang_rhys_factor": 17.8, "classical_barrier_to_nonradiative_capture_eV": 1.57, "emission_peak_if_radiative_eV": 1.5, "emission_width_at_300_K_eV": 0.33}}, "ground_state": {"method": "r²SCAN+rVV10", "program": "our DFT code", "energy_above_hull_meV_per_atom": 0, "magnetic_order": "none"}, "notes_on_the_results": {"notes": ["Aligned by the mean electrostatic potential, HSE06's valence-band top lies 0.25 eV below r²SCAN+rVV10's, and its conduction-band bottom 0.12 eV above r²SCAN+rVV10's, whose gap is 2.20 eV with the supercell's settings. These values leave out spin–orbit coupling, which narrows the ground state's gap by 0.26 eV. Unless it is said below, a deep level stays put while those edges move, so its depth changes by that edge's shift.", "At a charge of +1, it has 4 Te at 2.81 Å, where Cd had 4 Te at 2.83 Å. At a charge of 0, with one unpaired electron and 50% of the atoms' spin on one In and one Te, it has 4 Te at 2.96 Å, where Cd had 4 Te at 2.83 Å. At a charge of −1, it has 4 Te at 2.94 to 3.47 Å and 2 Al at 3.23 Å, where Cd had 4 Te at 2.83 Å (of which 1 Te is now 4.02 Å away), and lies 1.6 Å off the site.", "At a charge of 0 the defect can capture a hole from the valence-band top, which frees 1.85 eV. The atoms then move, by 4.3 amu^½ Å in mass-weighted distance, and give 0.36 eV to phonons, so the emission peaks at 1.50 eV. Of that relaxation, 0.04 eV is the correction for the cell's size, mostly for the ions' polarisation beyond it. The motion and its forces are only those within the cell. By the forces that set off that motion, the phonons' mean energy is 20 meV, and so the Huang–Rhys factor is 18. That makes the band 0.20 eV wide at half its height in the cold, and 0.33 eV at 300 K. The two states' parabolas cross 1.6 eV up, which is the classical barrier to capture without light. Any error in HSE06's gap passes into these energies. Stiff modes rule the phonons' mean energy, so the Huang–Rhys factor is a lower bound. In our tests in GaN, this method's emission peaks were 0.15 to 0.9 eV too low.", "With the Fermi level less than 1.11 eV above the valence-band top its energy is below zero, so it would form until it had pushed the Fermi level back.", "The charge 0 is stable by only 0.04 eV, which is within this method's error, so it may not be stable at all. Only the nearest neighbours are listed, so longer bonds may be left out. HSE06 often makes so wide a gap too narrow, by a few tenths of an eV or, in the widest, by over 2 eV, so levels may lie further from one edge or both than is given, and one just inside the true gap may be missed. The edges' error also passes into the formation energies of charged states, and of those with a shallow or localised carrier."], "on_the_method": {"known_error": "Twenty donors' levels were 0.15 eV from measured ones on average, but the seven deeper than 0.1 eV were 0.4 off and the worst 1.4; formation energies were 0.5 eV off for Schottky and Frenkel pairs, nearly all in halides, and a like calculation of neutral oxygen vacancies was 0.8 eV off."}}, "run_times": {"this_property": ["Our DFT code, r²SCAN single point, 2 runs (7 atoms): 9 s (4×4×4 k-mesh) and 17 s (200 k-points) on 4 vCPUs (AMD EPYC).", "Our DFT code, r²SCAN single point with band energies, 2 runs (7 atoms, 4×4×4 k-mesh): 11 s (bands at 26 k-points) and 18 s (bands at 62 k-points) on 4 vCPUs (AMD EPYC).", "Our DFT code, HSE06 single point with band energies (7 atoms, 4×4×4 k-mesh, bands at 2 k-points): 56 s on 16 vCPUs (AMD EPYC).", "Our DFT code, r²SCAN single point with band energies (7 atoms, 75 k-points, bands at 4 k-points): 9 s on 4 vCPUs (Intel Xeon 6975P-C).", "Our DFT code, r²SCAN DFPT Γ-point phonons, permittivity and Born charges with their ground state (7 atoms, 75 k-points, 7×7×7 k-mesh for the density and further k-points of its own for the field's response): 2.2 min on 4 vCPUs (AMD EPYC 9R45).", "pydefect, finite-size charge corrections, 13 runs: 2 to 4 s each on 4 vCPUs (Intel Xeon), summing to 31 s.", "Its runs, timed or not, include those on the perfect crystal, and any on an element, but not those behind its hull of competing phases."]}}